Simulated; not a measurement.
{"formula": "MgF2", "space_group": "Imma", "property": "band gap under pressure", "method": {"name": "r²SCAN, from cells of slightly less and more volume with the shape and atoms relaxed, at 0 K", "program": "dft", "known_error": "In our tests of r²SCAN on nine mostly stiff crystals without moments, the gap's dE/d ln V was on average 1.0 eV from the measured one and its dE/dP 7 meV per GPa, though a soft crystal's error per GPa can be many times that."}, "notes": ["The remaining notes are on the crystal's structure and ground state.", "The gap of a halide in r²SCAN is typically 25 to 35% too narrow, by our tests."], "values": {"gap_slope_with_pressure_meV_per_GPa": 32.3, "gap_slope_with_log_volume_eV": -1.63, "least_direct_gap_slope_with_log_volume_eV": -1.94, "hydrostatic_bulk_modulus_GPa": 50.6}, "measured": ["Measured on MgF2 (P42/mnm): bulk modulus 101.9 GPa (298 K, ultrasonic pulse superposition).", "Measured on MgF2 (P42/mnm): bulk modulus 99.1 GPa.", "Measured on MgF2 (rutile, P42/mnm): bulk modulus 97.1 GPa (single crystal, 298 K, isothermal, high-pressure X-ray diffraction)."], "structure": {"cell": {"a": 3.861, "b": 6.355, "c": 8.817}, "sites": [["Mg", "4e", 0, 0.25, 0.1109], ["F", "4a", 0, 0, 0], ["F", "4e", 0, 0.25, 0.3383]], "relaxed_in": "r²SCAN", "starting_structure": "a calculated one from the Alexandria database"}, "ground_state": {"method": "r²SCAN", "program": "dft", "energy_above_hull_meV_per_atom": 161, "band_gap_eV": 7.33, "magnetic_order": "none"}, "notes_on_the_results": {"notes": ["With 2% less and more volume (steps of 0.02 in ln V), and the shape and atoms relaxed, the pressure changes by +1.02 and −1.00 GPa, which is a bulk modulus of 50.6 GPa. Each 1% of volume changes a by 0.20%, b by −0.07% and c by 0.88%.", "The r²SCAN gap changes by +30 meV when squeezed and by −35 meV when stretched, so dE/d ln V is −1.63 eV and dE/dP is 32.3 meV per GPa.", "The least direct gap changes by +37 meV when squeezed and by −41 meV when stretched, so its dE/d ln V is −1.94 eV and its dE/dP is 38.3 meV per GPa.", "The remaining notes are on the crystal's structure and ground state.", "The crystal lies 161 meV per atom above another structure of this formula, one from the Materials Project in space group P4_2/mnm."]}, "run_times": {"this_property": ["r²SCAN relaxation in a fixed cell, 8 runs (6 atoms, 360 k-points): from 11 s (1 step) to 30 s (4 steps) on 4 vCPUs (Intel Xeon), summing to 2.5 min.", "r²SCAN single point with band energies, 3 runs (6 atoms, 96 k-points, bands at 56 k-points): 8 s each on 4 vCPUs (Intel Xeon), summing to 24 s.", "Together these used 12 vCPU-minutes."]}}